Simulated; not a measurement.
{"formula": "Bi2TeS2", "space_group": "R3m", "property": "infrared spectrum", "method": {"name": "r²SCAN+rVV10, from the harmonic vibrations at Γ and the Born charges, with the response to a field in r²SCAN", "program": "dft", "known_error": "In our tests of r²SCAN on 200 measured infrared and Raman lines of 41 crystals, half of the frequencies were within 1.6% and nine in ten within 7%, soft ones worst, but no intensity was compared with a measurement."}, "notes": ["By symmetry, the optical modes are 4A1 + 4E, seen in both Raman and infrared spectra.", "Only a few kinds of bond are examined in naming a mode's motion, so it may also stretch others.", "The lines are at their harmonic, transverse frequencies. Stability away from Γ wasn't calculated. Intensities are areas, averaged over directions and for a mole of the formula as it's written. A relative one has the largest as 100. Brackets give the direction of the field that is absorbed. Only the main shares of the kinetic energy are given.", "r²SCAN can greatly overstate the polar distortion of a salt of Pb or Bi, and the frequencies and the static permittivity may then be well off.", "The remaining notes are on the crystal's structure and ground state.", "The ground state's two gaps alone don't show whether spin–orbit coupling has inverted the bands.", "Without spin–orbit coupling, the gap in r²SCAN+rVV10 of a compound of Pb, Bi or Po can be far wider than the real one, as it is in PbTe and Bi₂Te₃.", "With spin–orbit coupling a gap in r²SCAN+rVV10 is usually too narrow, unless the bands are inverted, so it needn't be nearer the real one than the gap without."], "caution": "Some of these results are doubtful; see the notes after them.", "values": {"infrared_active_lines": 8, "strongest_line_cm-1": 91, "its_intensity_km_per_mol": 2632, "total_intensity_km_per_mol": 4141, "highest_polar_longitudinal_frequency_cm-1": 245, "lines": [{"frequency_cm-1": 37, "symmetry": "E (⊥ c)", "relative_intensity": 1, "raman_active": true, "kinetic_energy": "Bi 84%"}, {"frequency_cm-1": 72, "symmetry": "A1 (∥ c)", "relative_intensity": 0, "raman_active": true, "kinetic_energy": "Bi 72%, Te 20%"}, {"frequency_cm-1": 91, "symmetry": "E (⊥ c)", "relative_intensity": 100, "raman_active": true, "kinetic_energy": "S 39%, Bi 34%, Te 27%"}, {"frequency_cm-1": 135, "symmetry": "E (⊥ c)", "relative_intensity": 38, "raman_active": true, "kinetic_energy": "S 50%, Te 38%"}, {"frequency_cm-1": 166, "symmetry": "A1 (∥ c)", "relative_intensity": 0, "raman_active": true, "kinetic_energy": "Te 59%, Bi 40%"}, {"frequency_cm-1": 211, "symmetry": "A1 (∥ c)", "relative_intensity": 16, "raman_active": true, "kinetic_energy": "S 85%, Bi 15%", "motion": "stretches Bi–S"}, {"frequency_cm-1": 213, "symmetry": "E (⊥ c)", "relative_intensity": 1, "raman_active": true, "kinetic_energy": "S 98%", "motion": "stretches Bi–S"}, {"frequency_cm-1": 244, "symmetry": "A1 (∥ c)", "relative_intensity": 0, "raman_active": true, "kinetic_energy": "S 95%", "motion": "stretches Bi–S"}]}, "structure": {"cell": {"a": 4.135, "c": 29.173}, "sites": [["Bi", "3a", 0, 0, 0], ["Bi", "3a", 0, 0, 0.2097], ["Te", "3a", 0, 0, 0.3957], ["S", "3a", 0, 0, 0.6035], ["S", "3a", 0, 0, 0.829]], "relaxed_in": "r²SCAN+rVV10", "starting_structure": "a calculated one, made by putting other elements into a structure from the Materials Project or the Crystallography Open Database and relaxing it with the learned potential PET-OMat"}, "ground_state": {"method": "r²SCAN+rVV10", "program": "dft", "energy_above_hull_meV_per_atom": 21, "magnetic_order": "none"}, "notes_on_the_results": {"notes": ["The Born charges, as means over directions and each element's atoms, are 4.88 for Bi, −1.65 for Te and −4.06 for S. A line's dipole needn't follow from the mean Born charges, since their principal values run from 2.26 to 6.98 for Bi, from −2.40 to −0.16 for Te and from −5.15 to −1.67 for S.", "Spin–orbit coupling more than halves the gap in r²SCAN+rVV10, so these values, which leave it out, may be far off."]}, "run_times": {"this_property": ["r²SCAN+rVV10 finite-difference Γ-point phonons with their ground state (5 atoms, 200 k-points): 25 s on 16 vCPUs (AMD EPYC).", "r²SCAN DFPT permittivity and Born charges with their ground state (5 atoms, 200 k-points, 675-point k-mesh for the density and further k-points of its own for the field's response): 26 s on 16 vCPUs (AMD EPYC).", "Together these used 14 vCPU-minutes."]}}